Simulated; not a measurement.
{"formula": "C9H11O3N", "space_group": "P1", "property": "band gap", "method": {"name": "HSE06, without phonons or spin–orbit coupling, but for the values that name the coupling", "program": "dft", "known_error": "In our tests on crystals of molecules or rare-gas atoms, HSE06's gap was 2 to 4.6 eV narrower than our G₀W₀'s and 3.8 narrower than one measured band gap, though 0.3 above one edge of absorption."}, "notes": ["Coordinates of k are in the reciprocal axes of the conventional cell."], "structure": {"cell": {"a": 4.741, "b": 6.445, "c": 7.276, "alpha": 92.09, "beta": 105.5, "gamma": 95.79}, "sites": [["C", "1a", 0, 0, 0], ["C", "1a", -0.0072, 0.6215, 0.9376], ["C", "1a", 0.0556, 0.2976, 0.4709], ["C", "1a", 0.0962, 0.0715, 0.2089], ["C", "1a", 0.2876, 0.2108, 0.596], ["C", "1a", 0.321, 0.9828, 0.334], ["C", "1a", 0.4151, 0.0516, 0.5261], ["C", "1a", 0.7282, 0.5585, 0.4318], ["C", "1a", 0.9623, 0.2285, 0.2788], ["H", "1a", 0.1885, 0.0078, 0.9405], ["H", "1a", 0.3051, 0.4054, 0.8146], ["H", "1a", 0.427, 0.8626, 0.2793], ["H", "1a", 0.5965, 0.9879, 0.6231], ["H", "1a", 0.5404, 0.4526, 0.3467], ["H", "1a", 0.6392, 0.7571, 0.9602], ["H", "1a", 0.6534, 0.6611, 0.5265], ["H", "1a", 0.7825, 0.2945, 0.1825], ["H", "1a", 0.8292, 0.6515, 0.3381], ["H", "1a", 0.8454, 0.1014, 0.9215], ["H", "1a", 0.8462, 0.4743, 0.9055], ["O", "1a", 0.2584, 0.6266, 0.9447], ["O", "1a", 0.3925, 0.2807, 0.782], ["O", "1a", 0.9408, 0.4481, 0.5537], ["N", "1a", 0.8558, 0.7857, 0.9628]], "relaxed_in": "r²SCAN+rVV10", "starting_structure": "a measured one from the Crystallography Open Database"}, "values": {"band_gap_eV": 4.64, "gap_type": "indirect, but nearly direct", "valence_top_at": "zone-boundary point k = (−0.5, 0.5, 0.5)", "conduction_bottom_at": "zone-boundary point k = (0, 0.5, 0)", "least_direct_gap_eV": 4.66, "least_direct_gap_at": "zone-boundary point k = (0, 0.5, 0)", "band_gap_with_spin_orbit_eV": 4.64}, "ground_state": {"method": "r²SCAN+rVV10", "program": "dft", "energy_above_hull_meV_per_atom": 194, "band_gap_eV": 3.79, "magnetic_order": "none"}, "notes_on_the_results": {"notes": ["Spin–orbit coupling doesn't change the gap in r²SCAN on this structure, and so is taken not to change HSE06's."]}, "run_times": {"this_property": ["HSE06 single point with band energies (24 atoms, 32 k-points, bands at 5 k-points): 19 s on 16 vCPUs (Intel Xeon).", "r²SCAN single point (24 atoms, 45 k-points): 14 s on 4 vCPUs (Intel Xeon).", "r²SCAN single point (24 atoms, 200 k-points): 8 s on 16 vCPUs (AMD EPYC).", "r²SCAN single point with band energies, 2 runs (24 atoms, 45 k-points): 5 s (bands at 46 k-points) and 6 s (bands at 185 k-points) on 16 vCPUs (AMD EPYC).", "r²SCAN+SOC single point with band energies (24 atoms, 45 k-points, with a search for the band edges over many further k-points): 19 s on 16 vCPUs (AMD EPYC).", "Together these used 16 vCPU-minutes.", "Of these, the runs added for a study of the band edges with spin–orbit coupling (methods run: r²SCAN, r²SCAN+SOC) used 11 vCPU-minutes.", "A calculation may also rest on runs that weren't added for it."]}}